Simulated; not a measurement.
{"formula": "YCuOSe", "space_group": "P4/nmm", "property": "point defect", "of": {"defect": "Zr on Y's site"}, "method": {"name": "DD-RSH-CAM supercell at one k-point, with the atoms held where r²SCAN left them after a search in PBEsol, and corrected for its size", "program": "VASP 6.6.1, with our DFT code for the band gap and the permittivities, and pydefect 0.10.1 for the correction", "known_error": "Seventeen donors' levels were 0.19 eV from measured ones on average, but the six deeper than 0.1 eV were 0.4 off and the worst 1.7."}, "notes": ["Charges from +1 to −1 were calculated, in a supercell of 64 atoms whose images lie 11.0 Å apart. There, at one mean-value k-point, away from Γ, VASP relaxed eight defect structures with PBEsol, and then, with r²SCAN, the best at each charge that the defect held. A relaxation stops, often at its first step in the second functional, once it is predicted to gain under 4 meV more in the first or 8 meV in the second, and that gain is counted. One that runs out of steps may have up to 50 meV left. The size correction (after Kumagai and Oba) uses a static permittivity of 14 to 21 by axis.", "Only the nearest neighbours are listed, so longer bonds may be left out.", "The remaining notes are on the crystal's structure and ground state.", "r²SCAN puts Cu's and Ag's filled d levels too high, so such a compound's gap is typically 0.6 to 1.1 eV too narrow, and can close."], "caution": "Some of these results are doubtful; see the notes after them.", "structure": {"origin_choice": 2, "cell": {"a": 3.872, "c": 8.737}, "sites": [["Y", "2c", 0.25, 0.25, 0.3723], ["Cu", "2a", 0.75, 0.25, 0], ["O", "2b", 0.75, 0.25, 0.5], ["Se", "2c", 0.25, 0.25, 0.8185]], "relaxed_in": "r²SCAN", "starting_structure": "a calculated one from the Materials Cloud three-dimensional crystals database, as copied in the data set Massive Atomic Diversity"}, "values": {"host_band_gap_eV": 3.01, "stable_charges": [1, 0, -1], "transition_levels": [{"charges": "+1/0", "above_valence_band_eV": 2.33, "below_conduction_band_eV": 0.68}, {"charges": "0/-1", "above_valence_band_eV": 2.7, "below_conduction_band_eV": 0.31}]}, "ground_state": {"method": "r²SCAN", "program": "our DFT code", "energy_above_hull_meV_per_atom": 13, "magnetic_order": "none"}, "notes_on_the_results": {"notes": ["VASP then ran DD-RSH-CAM on four of the defect's structures and on the perfect cell, with the atoms held. Those are the states that were stable in r²SCAN or might become so, with any other spin that lay lowest in PBEsol but that neither of the two could hold, and the hybrid hasn't tested any other charge. The valence-band top is the perfect cell's highest level, moved by r²SCAN's step from its k-point to the true top, and the gap of 3.0 eV is DD-RSH-CAM's by our DFT code. DD-RSH-CAM's share of exact exchange falls from 100% at short range to 14% at long range, which is the inverse of the crystal's electronic permittivity, and is half way between at 0.4 Å. In our tests DD-RSH-CAM gives Cu₂O its measured gap, but makes those of CuCl, CuBr and CuI 0.5 to 0.8 eV too wide.", "As the Fermi level rises through the gap, the defect's charge goes from +1 to 0, then −1. (+1/0) lies 2.33 eV above the valence-band top and 0.68 eV below the conduction-band bottom. (0/−1) lies 2.70 eV above the valence-band top and 0.31 eV below the conduction-band bottom.", "Counting from the valence-band top, the study from r²SCAN's energies, in HSE06's gap of 2.4 eV, has (+1/0) at 1.79 eV; (0/−1) at 1.96 eV. That puts (+1/0) 0.64 eV and (0/−1) 0.47 eV below HSE06's conduction-band bottom.", "At a charge of +1, it has 4 O at 2.07 Å and 4 Se at 3.23 Å, where Y had 4 O at 2.23 Å and 4 Se at 3.20 Å. At a charge of 0, with one unpaired electron and 82% of the atoms' spin on one Zr, it has 4 O at 2.12 Å and 4 Se at 3.30 Å, where Y had 4 O at 2.23 Å and 4 Se at 3.20 Å. At a charge of −1, it has 4 O at 2.08 Å, where Y had 4 O at 2.23 Å and 4 Se at 3.20 Å (of which 4 Se are now 3.57 Å away), and lies 0.3 Å off the site, and 2 Cu atoms have moved 1.3 Å towards the defect's site.", "At a charge of −1, DD-RSH-CAM leaves a force of 1.0 eV/Å, net of any in the perfect cell, on an atom, so that state might gain up to some tenths of an eV by relaxing.", "Where Zr has a partly filled d or f shell, its levels are less sure, since its structures and spins come from semilocal functionals, and a hybrid too can misplace such a shell. At a charge of −1 the extra electrons spread widely from each of the search's usual starting structures that settled in PBEsol, whose conduction band lies too low. So two distorted starting structures were relaxed again at a k-point where that band lies 0.33 eV higher. The lowest structure that kept those electrons localised was relaxed in r²SCAN at the usual k-point, and kept them there too."]}, "run_times": {"this_property": ["Our DFT code, r²SCAN DFPT permittivity and Born charges with their ground state (8 atoms, 100 k-points, further k-points of its own for the field's response): 45 s on 4 vCPUs (AMD EPYC).", "Our DFT code, RPA@r²SCAN dielectric matrix at one q-point with its ground state (8 atoms, 4 k-points, 1,175 empty bands, 150 eV screening cutoff): 13 s on 16 vCPUs (AMD EPYC).", "Our DFT code, DD-RSH-CAM single point (8 atoms, 72 k-points): 24 s on 16 vCPUs (AMD EPYC).", "Our DFT code, DD-RSH-CAM's screened stand-in single point with band energies (8 atoms, 72 k-points, bands at 1 k-point): 32 s on 16 vCPUs (AMD EPYC).", "Our DFT code, r²SCAN single point (8 atoms, 72 k-points): 7 s on 4 vCPUs (AMD EPYC).", "Our DFT code, HSE06 single point with band energies (8 atoms, 72 k-points, bands at 1 k-point): 24 s on 16 vCPUs (AMD EPYC).", "Our DFT code, r²SCAN single point with band energies (8 atoms, 128 k-points, bands at 4 k-points): 8 s on 4 vCPUs (AMD EPYC).", "Our DFT code, r²SCAN DFPT Γ-point phonons, permittivity and Born charges with their ground state (8 atoms, 100 k-points, further k-points of its own for the field's response): 24 s on 16 vCPUs (AMD EPYC).", "pydefect, finite-size charge corrections, 16 runs: 2 to 3 s each on 4 vCPUs (AMD EPYC), summing to 37 s.", "Its runs, timed or not, include those on the perfect crystal, and the semilocal search for the defect's structures."]}}